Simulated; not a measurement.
{"formula": "CaFe3F9", "space_group": "P2_1/m", "property": "electric field gradients and quadrupole couplings", "method": {"name": "r²SCAN+U (U = 2.5 eV on Fe)", "program": "dft", "known_error": "In our tests on 74 crystals, none a known magnet or with a U, 83 quadrupole couplings lay typically 10% from the measured ones, but small ones can be far off, and in four salts with nearly degenerate d orbitals Fe's Mössbauer splittings were mostly 1.6 to 3 times too large."}, "notes": ["The gradients are for atoms at rest. Vzz is the tensor's principal value of largest size. A coupling is the size of eQVzz/h, for the isotope's tabulated quadrupole moment Q (Stone, IAEA, INDC(NDS)-0833, 2021). A site's number counts its element's sites in the structure's order.", "The gradients are those of the magnetic state, whose order, uneven filling of the orbitals or slight distortion can give a site a gradient or an asymmetry that the structure's symmetry forbids. Where it makes a site's atoms differ, the largest is given. An NQR line leaves out the hyperfine field of that order, which would split it.", "The remaining notes are on the crystal's structure and ground state.", "In our tests on five chlorides and bromides, the gap in r²SCAN with a U was up to 1.5 eV too narrow. We have tested no fluoride, whose gap may be several eV too narrow.", "r²SCAN+U can choose the wrong magnetic order, or give one to a crystal that really has none."], "caution": "Some of these results are doubtful; see the notes after them.", "values": {"sites": {"Ca": {"Vzz_1e21_V_per_m2": -0.98, "asymmetry": 0.31, "Vzz_axis": "along a", "isotope": "43Ca", "quadrupole_coupling_size_MHz": 0.965, "highest_NQR_line_MHz": 0.205}, "Fe1": {"Vzz_1e21_V_per_m2": -3.55, "asymmetry": 0.29}, "Fe2": {"Vzz_1e21_V_per_m2": 18.2, "asymmetry": 0.29}, "F1": {"Vzz_1e21_V_per_m2": 11.2, "asymmetry": 0.2}, "F2": {"Vzz_1e21_V_per_m2": -5.98, "asymmetry": 0.8}, "F3": {"Vzz_1e21_V_per_m2": 6.23, "asymmetry": 0.8}, "F4": {"Vzz_1e21_V_per_m2": 7.12, "asymmetry": 0.84}, "F5": {"Vzz_1e21_V_per_m2": -2.95, "asymmetry": 0.38}, "F6": {"Vzz_1e21_V_per_m2": 10.2, "asymmetry": 0.21}}}, "structure": {"cell": {"a": 5.418, "b": 7.472, "c": 8.235, "beta": 94.02}, "sites": [["Ca", "2e", 0.0333, 0.25, 0.4271], ["Fe", "2a", 0, 0, 0], ["Fe", "4f", 0.4662, 0.0071, 0.6952], ["F", "2e", 0.0962, 0.25, 0.9738], ["F", "2e", 0.3123, 0.25, 0.649], ["F", "2e", 0.4016, 0.25, 0.3067], ["F", "4f", 0.1255, 0.5629, 0.789], ["F", "4f", 0.2481, 0.5481, 0.4738], ["F", "4f", 0.3149, 0.5509, 0.1076]], "relaxed_in": "r²SCAN+U (U = 2.5 eV on Fe)", "starting_structure": "a calculated one from the Alexandria database"}, "ground_state": {"method": "r²SCAN+U", "program": "dft", "energy_above_hull_meV_per_atom": 22, "magnetic_order": "antiferromagnetic"}, "notes_on_the_results": {"notes": ["Where the asymmetry is near 1, Vzz's sign and axis say little.", "The remaining notes are on the crystal's structure and ground state.", "The electrons with a U may settle in several states, and this is the lowest that a search found in this cell."]}, "run_times": {"this_property": ["r²SCAN+U single point with electric field gradients (26 atoms, 126 k-points, spin-polarised): 2.0 min on 16 vCPUs (AMD EPYC)."]}}